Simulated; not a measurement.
{"material": "amorphous Si₄₁Ca₃₀Al₂₉ oxynitride with 29% N", "family": "silicate glasses and oxynitrides", "design": {"base": "Si", "second": "Ca", "second_percent": 30, "third": "Al", "third_percent": 29, "fourth": null, "fourth_percent": 0, "nitrogen": 29}, "nominal_atomic_percent": {"Al": 12.3, "Ca": 12.72, "N": 16.7, "O": 40.89, "Si": 17.39}, "method": "One cell of this glass, which learned potentials quenched from the melt and DFT then relaxed. One cell's values scatter about the glass's. Springs kept the hot anions from pairing. So fast a quench leaves more disorder than a real glass has, and the composition may really crystallise or unmix. VASP then calculated the cells in r²SCAN+rVV10 at one k-point, without spin. A cell counts as relaxed if no force is over 0.15 eV/Å. A learned potential proposes how the ions follow a strain or a field, and directions in which it slides are pinned. That can leave one cell's modulus a fifth too high. The moduli are Voigt's averages, an upper bound. Neighbours are counted within 1.32 times the cation's usual distance to its three nearest anions, and their means are over the cations. The mean bond length averages each kind of bond's median. The formation energy is from the elements' crystals and molecules, whose runs had their own cutoff and k-meshes, with no correction. The electrons' responses are plain r²SCAN's. The spectrum is of independent electrons on a finer mesh, with the empty bands raised by HSE06's shift. Tauc's line is fitted where α is 30,000 to 200,000 per cm, and no gap is given where it ends well below the cells' lowest transitions. The index is at 633 nm, from ε∞ in a finite field, with that spectrum's dispersion.", "check_against_measurements": {"summary": "Against measurements on dense films and bulk glasses of oxides and oxynitrides, this method's mean error, and its root-mean-square error in a change, were: density 1% low and 5% (45 cases); Young's modulus 18% low and 21% (29 cases); index 1% high and 3% (34 cases); dielectric constant κ 3% low and 37% (76 cases); Tauc gap 13% low and 23% (31 cases, and 1 with no value). Over amorphous materials of all sorts, they were 1% high and 2% for 50 bond lengths, and 1% high and 13% for 53 coordination numbers. No formation energy or thermal conductivity was compared.", "properties": {"density": {"bar": "met", "least_change_taken_as_resolved": "12%"}, "Young's modulus": {"bar": "missed, with an error in a change of 21% (23% among films), against a bar of 11% and 64% for predicting no change", "least_change_taken_as_resolved": "26%"}, "refractive index": {"bar": "missed, with an error in a change of 4.1% among films, against a bar of 3.5% and 19% for predicting no change", "least_change_taken_as_resolved": "7%"}, "dielectric constant κ": {"bar": "missed, with an error in a change of 37% (45% among films), against a bar of 15% and 90% for predicting no change", "least_change_taken_as_resolved": "57%"}, "Tauc gap": {"bar": "missed, with an error in a change of 23%, against a bar of 9% and 39% for predicting no change", "least_change_taken_as_resolved": "26%"}, "mean bond length": {"bar": "missed, with an error in a change of 2.7% among films, against a bar of 2% and 22% for predicting no change", "least_change_taken_as_resolved": "4%"}, "mean coordination number": {"bar": "missed, with an error in a change of 13% (15% among films), against a bar of 10% and 69% for predicting no change", "least_change_taken_as_resolved": "17%"}}}, "atoms_in_the_cell": {"Al": 12, "Ca": 12, "N": 16, "O": 40, "Si": 17}, "density_g_per_cm3": 2.912, "youngs_modulus_gpa": 124.872, "mean_coordination": 4.659, "mean_bond_length_angstrom": 1.994, "formation_energy_ev_per_atom": -2.629, "bulk_modulus_gpa": 108.116, "shear_modulus_gpa": 47.752, "failures": [], "structure_from_the_learned_potential": {"cubic_cell_side_angstrom": 10.698, "positions_angstrom": {"Al": [[6.665, 5.545, 1.059], [8.137, 0.699, 0.473], [5.807, 2.908, 10.303], [6.417, 8.896, 0.24], [1.835, 10.568, 3.945], [1.564, 6.691, 7.089], [8.655, 6.87, 9.886], [1.89, 9.627, 8.529], [9.105, 8.916, 1.353], [8.831, 8.803, 4.316], [4.44, 6.534, 3.49], [1.816, 2.233, 1.993]], "Ca": [[2.14, 2.503, 9.548], [5.933, 8.037, 7.955], [0.773, 7.581, 1.69], [6.815, 0.703, 8.281], [10.306, 3.973, 7.287], [7.028, 0.212, 3.534], [7.275, 4.604, 8.394], [3.369, 4.803, 1.261], [9.91, 3.808, 0.331], [9.021, 5.766, 3.679], [7.02, 3.501, 5.256], [2.857, 2.843, 5.127]], "N": [[4.653, 8.935, 0.778], [8.986, 3.302, 3.993], [5.228, 6.65, 5.294], [7.555, 9.868, 1.287], [0.911, 4.051, 4.906], [2.526, 9.927, 2.363], [1.357, 8.488, 7.207], [10.653, 10.064, 1.619], [8.917, 1.704, 1.843], [4.889, 3.891, 6.093], [4.574, 8.413, 3.509], [2.031, 9.148, 10.369], [8.033, 4.558, 1.805], [9.586, 7.98, 5.757], [3.074, 5.785, 7.238], [0.675, 1.528, 3.386]], "O": [[10.623, 6.149, 7.491], [9.192, 10.491, 3.826], [10.314, 1.969, 5.85], [6.478, 9.531, 9.3], [5.014, 9.347, 6.105], [9.741, 7.777, 0.168], [8.224, 7.277, 8.15], [3.918, 7.327, 9.392], [3.439, 10.246, 7.914], [9.125, 7.906, 2.843], [4.96, 0.332, 2.585], [2.963, 0.324, 5.234], [7.569, 1.121, 5.557], [4.973, 1.217, 6.593], [0.789, 9.354, 4.53], [0.436, 5.86, 2.965], [9.399, 0.298, 10.061], [9.166, 0.566, 7.617], [2.989, 5.495, 3.724], [7.078, 7.115, 0.139], [7.064, 8.784, 4.663], [5.359, 5.786, 7.968], [10.498, 2.572, 9.079], [7.137, 1.815, 10.285], [1.856, 1.106, 0.632], [4.634, 2.415, 0.779], [6.088, 4.589, 10.413], [8.426, 5.496, 6.19], [9.004, 5.186, 9.608], [2.798, 6.932, 1.059], [5.408, 2.708, 8.598], [0.969, 0.399, 8.612], [3.329, 4.637, 9.71], [6.334, 2.476, 2.949], [1.418, 3.625, 1.077], [3.415, 2.453, 2.922], [8.231, 2.933, 7.164], [5.345, 5.734, 2.238], [1.304, 6.807, 5.27], [2.918, 2.605, 7.432]], "Si": [[9.173, 6.767, 6.895], [1.404, 5.512, 4.176], [8.814, 1.593, 6.41], [10.544, 2.815, 4.426], [0.552, 8.373, 5.744], [3.839, 5.794, 8.772], [3.968, 10.602, 6.459], [4.184, 9.535, 2.287], [8.131, 3.077, 2.541], [10.019, 0.582, 2.642], [4.859, 1.943, 2.3], [1.559, 10.229, 0.943], [10.202, 0.963, 8.877], [4.592, 5.535, 6.42], [5.514, 8.321, 4.89], [3.352, 8.094, 0.079], [4.503, 2.692, 7.264]]}}, "structure_relaxed_by_dft": {"cubic_cell_side_angstrom": 10.697, "positions_angstrom": {"Al": [[6.658, 5.551, 1.053], [8.125, 0.693, 0.473], [5.792, 2.913, 10.302], [6.416, 8.896, 0.24], [1.841, 10.571, 3.943], [1.569, 6.686, 7.09], [8.656, 6.869, 9.881], [1.892, 9.628, 8.527], [9.101, 8.901, 1.365], [8.829, 8.807, 4.331], [4.446, 6.53, 3.489], [1.815, 2.235, 1.991]], "Ca": [[2.14, 2.484, 9.53], [5.936, 8.03, 7.961], [0.779, 7.591, 1.709], [6.807, 0.71, 8.285], [10.302, 3.974, 7.288], [7.028, 0.224, 3.536], [7.278, 4.598, 8.4], [3.366, 4.805, 1.25], [9.928, 3.822, 0.329], [9.027, 5.762, 3.667], [7.027, 3.514, 5.258], [2.858, 2.859, 5.128]], "N": [[4.652, 8.93, 0.775], [8.99, 3.304, 3.988], [5.24, 6.643, 5.286], [7.557, 9.861, 1.295], [0.907, 4.06, 4.918], [2.525, 9.921, 2.36], [1.373, 8.482, 7.206], [10.647, 10.06, 1.618], [8.909, 1.697, 1.846], [4.895, 3.886, 6.089], [4.579, 8.413, 3.509], [2.033, 9.145, 10.367], [8.022, 4.565, 1.806], [9.594, 7.985, 5.766], [3.08, 5.778, 7.228], [0.676, 1.527, 3.388]], "O": [[10.622, 6.147, 7.489], [9.189, 10.49, 3.831], [10.31, 1.976, 5.85], [6.485, 9.529, 9.298], [5.01, 9.34, 6.111], [9.743, 7.761, 0.181], [8.222, 7.272, 8.151], [3.916, 7.317, 9.392], [3.444, 10.252, 7.923], [9.129, 7.904, 2.859], [4.965, 0.331, 2.583], [2.98, 0.323, 5.225], [7.555, 1.135, 5.548], [4.983, 1.213, 6.597], [0.791, 9.364, 4.535], [0.439, 5.854, 2.958], [9.383, 0.308, 10.057], [9.161, 0.56, 7.61], [2.998, 5.485, 3.739], [7.075, 7.113, 0.127], [7.066, 8.797, 4.673], [5.363, 5.778, 7.966], [10.493, 2.574, 9.074], [7.115, 1.811, 10.301], [1.847, 1.108, 0.633], [4.617, 2.422, 0.778], [6.074, 4.595, 10.407], [8.425, 5.496, 6.19], [9.009, 5.183, 9.603], [2.793, 6.931, 1.066], [5.41, 2.712, 8.596], [0.969, 0.402, 8.611], [3.313, 4.626, 9.705], [6.327, 2.481, 2.941], [1.418, 3.634, 1.087], [3.41, 2.447, 2.929], [8.231, 2.934, 7.167], [5.335, 5.738, 2.222], [1.308, 6.813, 5.265], [2.921, 2.593, 7.423]], "Si": [[9.175, 6.77, 6.892], [1.407, 5.514, 4.179], [8.808, 1.592, 6.406], [10.544, 2.819, 4.424], [0.561, 8.377, 5.748], [3.838, 5.785, 8.766], [3.972, 10.6, 6.462], [4.185, 9.53, 2.285], [8.132, 3.079, 2.537], [10.016, 0.58, 2.642], [4.855, 1.944, 2.3], [1.555, 10.225, 0.94], [10.196, 0.963, 8.871], [4.601, 5.532, 6.412], [5.518, 8.318, 4.89], [3.351, 8.092, 0.078], [4.51, 2.69, 7.257]]}}, "run_times": ["melt and quench on the learned potential PET-MAD-S 1.6 (with VASP's single points, to correct its pressure), 6 runs (97 to 101 atoms): 6,292 to 8,273 s each on 4 vCPUs (AMD EPYC).", "r²SCAN+rVV10 relaxation in VASP, 6 runs (97 to 101 atoms): 165 to 512 s each on 16 vCPUs (AMD EPYC, Intel Xeon).", "r²SCAN response to a field in VASP, 4 runs (97 to 101 atoms): 921 to 1,752 s each on 16 vCPUs (AMD EPYC, Intel Xeon).", "r²SCAN+rVV10 force constants in VASP, 4 runs (97 to 101 atoms): 494 to 1,217 s each on 16 vCPUs (AMD EPYC, Intel Xeon).", "r²SCAN+rVV10 elastic constants in VASP, 6 runs (97 to 101 atoms): 445 to 934 s each on 16 vCPUs (AMD EPYC, Intel Xeon).", "HSE06 levels in VASP, 4 runs (97 to 101 atoms): 94 to 353 s each on 16 vCPUs (AMD EPYC, Intel Xeon).", "r²SCAN optical spectrum in VASP, 4 runs (97 to 101 atoms): 410 to 772 s each on 16 vCPUs (AMD EPYC)."]}